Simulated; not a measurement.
{"formula": "Ba2YbSbO6", "space_group": "Fm-3m", "property": "dielectric response", "method": {"name": "r²SCAN finite displacements for the vibrations and the Born charges, by forces and Berry phases, and PBEsol+U (U = 5.4 eV on Yb) perturbation theory for the electronic permittivity, at 0 K, in its magnetic order and averaged over that order's domains", "program": "dft", "known_error": "In our tests on magnetic insulators, nearly all with a U, PBEsol's electronic permittivity on its own structures was typically 17% above the measured one (17 crystals, whose mean errors ran from 5 to 40%), and in CrN, where it stood in as it does here, both permittivities were about 35% above those of one measured film."}, "notes": ["The indices and the reflectance, at normal incidence, hold well below the gap and above the vibrations, and the polarisability is by Clausius and Mossotti's relation.", "Tensors have x along a and y in the plane of a and b, and a Born tensor is that of the atom at its site's listed position, with a row for each direction of the field.", "The listed frequencies are harmonic, at Γ and transverse, with each degenerate set given once. Stability away from Γ wasn't calculated.", "The values leave out spin–orbit coupling.", "The remaining notes are on the crystal's structure and ground state.", "r²SCAN binds trivalent Yb too weakly, by about 0.6 eV for each Yb atom beyond its usual error, and divalent YbCl₂ by 0.4, in our tests against measurement. It also puts Yb's filled 4f levels too high, which narrows the gap of a compound of divalent Yb or closes it.", "Beside the open 4f shell of trivalent Ce, Eu or Yb, the gap in r²SCAN usually opens at the 4f levels, and was 4 to 8 times too narrow in our tests on five oxides.", "With spin–orbit coupling a gap in r²SCAN is usually too narrow, so it needn't be nearer the real one than the gap without.", "r²SCAN can choose the wrong magnetic order, or give one to a crystal that really has none."], "caution": "Some of these results are doubtful; see the notes after them.", "values": {"static_permittivity": 21.0, "electronic_permittivity": 4.43, "ionic_permittivity": 16.5, "refractive_index": 2.11, "principal_refractive_indices": [2.105, 2.105, 2.105], "birefringence": 0.0, "reflectance_below_the_gap": 0.127, "electronic_polarisability_Å3_per_formula_unit": 18.7, "static_permittivity_tensor": [[21.0, 0, 0], [0, 21.0, 0], [0, 0, 21.0]], "electronic_permittivity_tensor": [[4.43, 0, 0], [0, 4.43, 0], [0, 0, 4.43]], "born_charges_e": [{"site": "Ba", "mean": 2.73}, {"site": "Yb", "mean": 4.11}, {"site": "Sb", "mean": 5.05}, {"site": "O", "mean": -2.44, "tensor": [[-3.39, 0, 0], [0, -1.96, 0], [0, 0, -1.96]]}], "infrared_active_frequencies_cm-1": [113, 187, 318, 609], "permittivity_that_each_adds": [6.59, 6.12, 2.89, 0.95], "other_optical_frequencies_cm-1": [61, 106, 241, 372, 551, 753], "highest_polar_longitudinal_frequency_cm-1": 698}, "structure": {"cell": {"a": 8.38}, "sites": [["Ba", "8c", 0.25, 0.25, 0.25], ["Yb", "4a", 0, 0, 0], ["Sb", "4b", 0.5, 0.5, 0.5], ["O", "24e", 0.2622, 0, 0]], "relaxed_in": "r²SCAN", "starting_structure": "a measured one from the Crystallography Open Database"}, "ground_state": {"method": "r²SCAN", "program": "dft", "energy_above_hull_meV_per_atom": 0, "magnetic_order": "ferromagnetic", "kind_of_order_is_decided_in_this_method": false}, "notes_on_the_results": {"notes": ["Perturbation theory here doesn't take r²SCAN with spin, so the electronic permittivity is PBEsol+U's, on the same structure. HSE06 gave no electronic permittivity. In HSE06 this magnet came out with no gap, or almost none. Its states weren't searched in that functional, so that needn't be the lowest. So PBEsol stood in for HSE06, with a U of 5.4 eV on Yb. In our tests PBEsol+U's value was 8 to 34% above HSE06's in seven magnets, and 81% in one with a narrow gap, so it doesn't compare well with another crystal's in HSE06.", "Of the 16.5 that the ions add to the mean permittivity, 6.59 comes from the vibration at 113 cm⁻¹ (kinetic energy 58% Ba, 16% Yb, 14% O and 12% Sb), 6.12 from that at 187 cm⁻¹ (55% Yb, 32% O and 12% Sb) and 2.89 from that at 318 cm⁻¹ (53% Sb and 45% O). The polar vibrations' mean frequency, weighted by what each adds and taken over inverse squares, is 152 cm⁻¹.", "The lowest optical vibration's kinetic energy is 100% O, and the highest one's 100% O.", "With so narrow a gap the electronic permittivity can be far off.", "Whether it has a gap depends on its magnetic state, since it is a metal in at least one other that was tried.", "The structure's symmetry forbids piezoelectricity.", "For comparison, the crystal was relaxed again and calculated wholly in PBEsol, with a U of 5.4 eV on Yb. Its volume there is 1.2% smaller. Its gap on the k-mesh is then 1.80 eV. That gives a mean electronic permittivity of 4.44 and no firm static one, with the lowest vibration at 37i cm⁻¹. That relaxation, and any run in PBEsol with phonons or Berry phases, count in this record's times, but not in its values.", "The remaining notes are on the crystal's structure and ground state.", "The magnetic order is undecided, since the lowest states are too close to rank with confidence."]}, "run_times": {"this_property": ["r²SCAN finite-difference Γ-point phonons with their ground state (10 atoms, 196 k-points, spin-polarised): 3.4 min on 16 vCPUs (AMD EPYC).", "r²SCAN single point with Berry-phase polarisation (10 atoms, 7×7×7 k-mesh, spin-polarised): 87 s on 4 vCPUs (AMD EPYC).", "r²SCAN single point with Berry-phase polarisation, 8 runs (10 atoms, 7×7×7 k-mesh, spin-polarised): 2.0 to 8.5 min each on 16 vCPUs, summing to 29 min.", "HSE06 single point (10 atoms, 4×4×4 k-mesh, spin-polarised): 3.1 min on 16 vCPUs (AMD EPYC).", "PBEsol+U single point, 11 runs (10 atoms, spin-polarised): from 7 s (50 k-points, light settings) to 92 s (7×7×7 k-mesh) on 4 vCPUs (AMD EPYC), summing to 6.5 min.", "PBEsol+U search for the lowest filling of the orbitals, 3 runs (10 atoms, 16 k-points, spin-polarised, light settings): 6 to 75 s each on 4 vCPUs (AMD EPYC), summing to 90 s.", "PBEsol+U single point with band energies (10 atoms, 7×7×7 k-mesh, bands at 135 k-points, spin-polarised): 32 s on 16 vCPUs (AMD EPYC).", "PBEsol+U single point with band energies, 5 runs (10 atoms, 7×7×7 k-mesh, spin-polarised): from 30 s (bands at 11 k-points) to 1.8 min (bands at 47 k-points) on 4 vCPUs (AMD EPYC), summing to 4.4 min.", "PBEsol+U DFPT permittivity and Born charges with their ground state (10 atoms, 5×5×5 k-mesh, 6×6×6 k-mesh for the field's response in a reduced basis, 10×10×10 k-mesh for the sum of the electric susceptibility, spin-polarised): 2.6 min on 16 vCPUs (AMD EPYC).", "PBEsol+U relaxation (10 atoms, 4×4×4 k-mesh, spin-polarised, 8 steps): 1.9 min on 4 vCPUs (AMD EPYC).", "PBEsol+U relaxation (10 atoms, 7×7×7 k-mesh, spin-polarised, 2 steps): 37 s on 16 vCPUs (AMD EPYC).", "PBEsol+U DFPT Γ-point phonons, permittivity and Born charges with their ground state (10 atoms, 5×5×5 k-mesh, 6×6×6 k-mesh for the field's response in a reduced basis, 10×10×10 k-mesh for the sum of the electric susceptibility, spin-polarised): 3.1 min on 16 vCPUs (AMD EPYC).", "Together these used 12 vCPU-hours."]}}